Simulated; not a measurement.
{"step": "CH2N(C)CH2* → CH2NC* + CH2*", "face": "δ-Ni₂Si(100)", "about": "Part of a network of reactions for the thermal atomic layer deposition of Ni2Si on itself. The slab was cut from the crystal at rev-vdW-DF2's lattice (a = 5.016, b = 3.715, c = 7.040 Å), and is 6.9 Å thick, with its lowest 44% of atoms held and Ni outermost. In rev-vdW-DF2 it had the lowest surface energy, by only 1 to 3%, of 57 endings of 9 low-index faces that aren't polar, each in its smallest cell, at chemical potentials midway between those of the film's equilibria with its two neighbouring solids. In rev-vdW-DF2's tests of this slab with Cl, CO and an adatom, a finer k-mesh than the energies' moved an energy of adsorption by up to 0.007 eV (0.5%), a wider cell (where the site was the same) by 0.009 eV (0.7%), and more held layers by 0.07 eV (5.0%), where the percentages are of those energies' mean size. The film is taken to be this form of the crystal, though it may grow in another, or be amorphous.", "method": "Plane-wave PAW DFT in our DFT code. rev-vdW-DF2 made the structures and vibrations, from starts that learned potentials proposed, and r²SCAN+rVV10, optB88-vdW and RPBE are single points on those structures. optB88-vdW is close kin to rev-vdW-DF2, so their agreement shows little, and RPBE has no dispersion, so it binds large fragments too weakly. A star marks what is adsorbed. Each fragment is alone in its cell on a clean face, where a film that grows is crowded and rough. Energies are electronic, with no zero-point energy unless they say so. The slab is Ni48Si24, with its lowest 32 atoms held, in a cell of 1.05 nm² by 22.5 Å, with a dipole correction. Its k-mesh is 2×2 shifted for structures and 3×3 for energies, which are extrapolated from a Gaussian smearing of 0.2 eV. Each energy had a search for lower electronic states. rev-vdW-DF2's also tested for a magnet, and the other methods have spin only where it found one. Wavenumbers are with the slab held still, so by the reduced mass the stretch of a bond to one of its atoms is too low, by up to about half where that atom is much the lighter. Reactants and products are each at their lowest found, and apart, from runs that aren't among those timed here. Atoms count as bonded within 1.22 times the sum of their covalent radii plus 0.1 Å, and hollows of different stacking aren't told apart.", "search": "The learned potential PET-MAD began 18 scans and 40 guesses with the bonds half made, and refined the lowest, which it also tried at 24 other places. Another learned potential climbed from 32 copies of the lowest tops. DFT tried 3 of the lowest paths, and a lower one may exist. Moves between sites and conformers are taken to be faster than the step. One calculator jumped between all these structures, which is the likely cause of any warning on its trajectory's energy.", "known_errors": ["Against 15 barriers of small molecules on Ru, Rh, Ir and NiAl, derived from measurements (three are those of functionals that match molecular beams, one of them RPBE), the mean absolute error was 0.41 eV (46% of the mean size) in rev-vdW-DF2, 0.50 (55%) in r²SCAN+rVV10, 0.35 (39%) in optB88-vdW and 0.16 (18%) in RPBE. On average rev-vdW-DF2 put the 7 from the gas 0.56 eV (77%) too low, the 5 splittings on the surface 0.29 eV (31%) too low and the 3 recombinations 0.28 eV (22%) too high. In rev-vdW-DF2, 29 differences between them of over 0.2 eV (0.87 on average) were 58% off, and 86% had the right sign. So rev-vdW-DF2 missed our pass mark (0.2 eV and 25%, with differences under 50% off and 85% right in sign). RPBE met it. Trends between faces are barely tested. No measured case had a halogen, a precursor or a large ligand, or was on Mo or a silicide.", "A random 162 steps were searched again on PET-MAD alone, about three times as hard and from another seed. In rev-vdW-DF2 its top was over 0.1 eV lower (about 14% of a typical barrier) in 24, and that much higher in 11. Only 10 of the lower ones were converged saddles that lead to the products, and those were at most 0.5 eV lower.", "As a test of the program alone, VASP made r²SCAN+rVV10 single points on the same structures for 1099 steps of smaller fragments without spin. Its barriers differed from our DFT code's by a mean 0.004 eV (0.6% of their mean size), and by at most 0.03."], "outcome": "The top is a saddle that was converged on DFT's forces, with a negative curvature along its mode. DFT relaxations from its two sides gave the structures before and after it. Those could stop at 0.05 eV/Å, so either may be a shelf and no true minimum.", "top_above_the_reactants_eV": {"rev-vdW-DF2": 1.16, "r²SCAN+rVV10": 1.25, "optB88-vdW": 1.15, "RPBE": 0.98, "range": "0.27 eV, 24% of their mean size (0.10 eV without RPBE)"}, "reaction_energy_eV": {"rev-vdW-DF2": -0.22, "r²SCAN+rVV10": -0.29, "optB88-vdW": -0.31, "RPBE": -0.62, "range": "0.40 eV, 111% of their mean size (0.09 eV without RPBE)", "signs": "agree"}, "rates": {"about": "By transition-state theory, at kT/h over the highest in free energy of the top and the two sides, with no tunnelling, diffusion or count of equivalent paths. Where two fragments meet, a constant is per site, and is to be multiplied by both coverages. The adsorbate's atoms vibrate harmonically on a rigid slab, with imaginary modes and those under 50 cm⁻¹ raised to that, which understates the entropy of what is loosely bound.", "°C": [200, 300, 400], "forward": {"rev-vdW-DF2_zero_point_change_to_the_top_eV": -0.12, "rev-vdW-DF2_prefactor_over_the_top_at_300_°C_per_s": "3.5e+13", "log10_rate_constant_per_s": {"rev-vdW-DF2": [2.3, 4.4, 5.9], "r²SCAN+rVV10": [1.4, 3.6, 5.2], "optB88-vdW": [2.5, 4.5, 6.0], "RPBE": [4.3, 6.0, 7.3], "range": [2.9, 2.4, 2.1], "range_without_RPBE": [1.1, 0.9, 0.8]}}, "backward": {"rev-vdW-DF2_zero_point_change_to_the_top_eV": -0.01, "rev-vdW-DF2_prefactor_over_the_top_at_300_°C_per_s": "1.3e+12", "log10_rate_constant_per_s": {"rev-vdW-DF2": [-2.4, 0.1, 1.9], "r²SCAN+rVV10": [-4.2, -1.4, 0.6], "optB88-vdW": [-3.3, -0.6, 1.3], "RPBE": [-4.8, -1.8, 0.2], "range": [2.4, 1.9, 1.7], "range_without_RPBE": [1.8, 1.5, 1.3]}}}, "in_rev-vdW-DF2": {"apart": {"CH2N(C)CH2*": "C to 3 Ni and 1 Si; C to 1 Si (×2)", "CH2*": "C to 1 Ni and 1 Si", "CH2NC*": "C to 1 Ni (×2)"}, "along_the_path": {"before": {"eV_against_the_top_on_the_structures_mesh": -1.08, "parting_N2–C3_Å": 1.46, "bonded": "C to 2 Ni and 1 Si; C to 1 Ni (×2)"}, "top": {"eV_against_the_top_on_the_structures_mesh": 0.0, "parting_N2–C3_Å": 2.15, "bonded": "C to 2 Ni and 1 Si; C to 1 Ni and 1 Si; C to 1 Ni"}, "after": {"eV_against_the_top_on_the_structures_mesh": -1.28, "parting_N2–C3_Å": 3.89, "bonded": "C to 2 Ni; N to 1 Ni; C to 1 Ni and 1 Si; C to 1 Ni"}}, "at_the_top": {"bonds_to_the_slab_Å": {"C1–Ni(s)": [1.89, 1.91], "C1–Si(s)": [2.33], "C3–Ni(s)": [1.88], "C3–Si(s)": [2.38], "C6–Ni(s)": [2.0]}, "own_bonds_Å": {"C1–N2": 1.27, "C3–H4": 1.1, "C3–H5": 1.1, "N2–C6": 1.42, "C6–H7": 1.1, "C6–H8": 1.1}, "bader_charge_e": -0.79, "bader_charges_e": {"C1": 0.23, "N2": -1.14, "C3": -0.27, "H4": 0.05, "H5": 0.06, "C6": 0.21, "H7": 0.04, "H8": 0.03}, "work_function_eV": {"clean": 4.95, "with_it": 4.79}, "d_band_centre_of_the_bonded_atoms_when_clean_eV": -1.48, "largest_move_of_a_slab_atom_Å": 0.5, "wavenumbers_cm-1": "464i 126 195 235 254 374 400 446 462 518 613 638 779 854 947 1028 1129 1311 1396 1466 2955 2962 3041 3057", "structure_Å": "C1 0.00 0.00 1.01; N2 -0.81 0.77 1.62; C3 -0.45 2.82 1.07; H4 -0.97 3.31 1.91; H5 0.60 2.61 1.30; C6 -2.20 0.58 1.85; H7 -2.42 -0.45 2.17; H8 -2.60 1.34 2.53; Si(s) -0.78 0.56 -1.11; Ni(s) 1.36 0.15 -0.29; Ni(s) -0.27 -1.63 0.07; Si(s) 0.28 4.41 -0.55; Ni(s) -1.29 2.74 -0.60; Ni(s) -3.06 0.90 0.07"}}, "run_times": ["a search for a fragment's poses with the learned potential PET-MAD (80 atoms): 722 s on 16 vCPUs (Intel Xeon).", "a search for a step's saddles with the learned potential PET-MAD (80 atoms): 588 s on 16 vCPUs (AMD EPYC).", "rev-vdW-DF2 search for a saddle and its ends in our DFT code, with the learned potential PET-MAD choosing the steps, 2 runs (80 atoms): 348 to 703 s each on 16 vCPUs (AMD EPYC, Intel Xeon).", "rev-vdW-DF2 relaxation of a slab in our DFT code (72 atoms): 23 s on 16 vCPUs (AMD EPYC).", "rev-vdW-DF2 single point on a slab in our DFT code, with a search for lower electronic states, 3 runs (72 to 80 atoms): 21 to 838 s each on 16 vCPUs (AMD EPYC, Intel Xeon).", "r²SCAN+rVV10 single point on a slab in our DFT code, with a search for lower electronic states, 2 runs (72 to 80 atoms): 89 to 451 s each on 16 vCPUs (AMD EPYC, Intel Xeon).", "optB88-vdW single point on a slab in our DFT code, with a search for lower electronic states, 2 runs (72 to 80 atoms): 32 to 42 s each on 16 vCPUs (AMD EPYC).", "RPBE single point on a slab in our DFT code, with a search for lower electronic states, 2 runs (72 to 80 atoms): 26 to 103 s each on 16 vCPUs (AMD EPYC, Intel Xeon).", "searches for saddles and their ends with a learned potential, and not DFT (80 atoms): 23 s on one shared H100.", "rev-vdW-DF2 force constants of an adsorbate by finite differences in our DFT code, 2 runs (80 atoms): 292 to 380 s each on 16 vCPUs (AMD EPYC)."]}